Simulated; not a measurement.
{"formula": "PtSe2", "space_group": "P-3m1", "property": "an insulator's quasiparticle gap, as photoemission measures it", "method": {"name": "G₀W₀, starting from the crystal as relaxed in r²SCAN", "program": "dft", "settings": {"start": "r²SCAN"}, "as_run": ["G₀W₀ from r²SCAN, by the DFT code, on the structure that r²SCAN relaxed in the DFT code, with the screening's full dependence on frequency and without spin–orbit coupling or phonons."], "by_quantity": ["band gap, least direct gap: G₀W₀ from r²SCAN"], "in_general": "One step of many-body perturbation theory corrects a starting functional's band edges for screened exchange and correlation. Excitons, phonons and spin–orbit coupling, which usually lower absorption edges, are left out. Started from r²SCAN it averaged 0.1 eV above 24 simple solids' measured gaps, and started from HSE06 0.3, scattering by 0.2. Those tests extrapolated the basis, where this calculation takes the DFT code's correction for it, and their errors needn't hold where compact d or f levels form a band edge. The DFT code calculates the quasiparticle levels. Our own scripts extrapolate them in k-points, apply the DFT code's correction for the incomplete basis, interpolate the corrections onto the crystal's denser bands, and for heavy atoms may estimate spin–orbit coupling from its effect in r²SCAN."}, "notes": ["G₀W₀ from r²SCAN, by the DFT code, on the structure that r²SCAN relaxed in the DFT code, with the screening's full dependence on frequency and without spin–orbit coupling or phonons."], "caution": "Some of these results are doubtful; see the notes after them.", "structure": {"cell": {"a": 3.717, "c": 5.831}, "sites": [["Pt", "1a", 0, 0, 0], ["Se", "2d", "1/3", "2/3", 0.2249]], "relaxed_in": "r²SCAN", "starting_structure": "a measured one from the Crystallography Open Database"}, "values": {"band_gap_by_G₀W₀_from_r²SCAN_in_eV": 0.82, "least_direct_gap_by_G₀W₀_from_r²SCAN_in_eV": 1.21, "excess_of_the_least_direct_gap_over_the_band_gap_by_G₀W₀_from_r²SCAN_in_eV": 0.39}, "notes_on_the_results": {"notes": ["Band gap by G₀W₀: 0.82 eV, indirect, from a point near k = (0.01, 0.09, 0.01) to a point near k = (0, 0.27, 0.32). The least direct gap is 1.21 eV, at a point near k = (0, 0.25, 0.27). Here k is in the reciprocal axes of the conventional cell.", "In r²SCAN, G₀W₀'s two edge states lie 0.56 eV apart. With bare exact exchange in place of r²SCAN's exchange and correlation they would lie 4.6 eV apart, so screening takes back 3.8 eV. The quasiparticles' weights Z are 0.74 at the top and 0.76 at the bottom.", "Convergence: 243 k-points, with the screening and the empty bands cut off at 100 eV, give an unconverged 1.02 eV between the final edge states. Extrapolating the mesh, from 108 and 243 points, changes that by +0.01 eV. The DFT code's own correction for the incomplete basis, taken from two further runs on that finer mesh, one without it and one with it and with the program's own choice of bands and screening cutoff, changes those states' separation by −0.21 eV. An edge lies between the mesh's points, where the correction is interpolated. The numerical error is about ±0.25 eV, mostly from the basis. That error's share from the basis isn't measured for this crystal, but is taken as 40% of the correction, and at least 0.25 eV.", "The compact d levels of Pt converge very slowly with the basis in GW, so where they form a band edge, the gap rests on the DFT code's correction for that basis, and may be off by a few tenths of an eV. But its accuracy isn't established for Pt, where the error may be larger. Spin–orbit coupling changes r²SCAN's gap by under 0.02 eV."], "on_the_method": {"caveats": ["The compact d levels of Pt converge very slowly with the basis in GW, so where they form a band edge, the gap rests on the DFT code's correction for that basis, and may be off by a few tenths of an eV. But its accuracy isn't established for Pt, where the error may be larger.", "An edge lies between the mesh's points, where the correction is interpolated. The numerical error is about ±0.25 eV, mostly from the basis. That error's share from the basis isn't measured for this crystal, but is taken as 40% of the correction, and at least 0.25 eV."], "uncertainty_of_the_calculation": {"band gap": "0.25 eV"}}}, "run_times": {"this_calculation": ["G₀W₀@r²SCAN quasiparticle energies with their ground state (3 atoms, 108 k-points, 183 bands, 100 eV screening cutoff): 62 s on 4 vCPUs (AMD EPYC).", "G₀W₀@r²SCAN quasiparticle energies with their ground state (3 atoms, 243 k-points, 183 bands, 100 eV screening cutoff): 3.2 min on 16 vCPUs (Intel Xeon).", "G₀W₀@r²SCAN quasiparticle energies without the basis correction, with their ground state (3 atoms, 243 k-points, 183 bands, 100 eV screening cutoff): 37 s on 4 vCPUs (Intel Xeon).", "G₀W₀@r²SCAN quasiparticle energies with the basis correction, with their ground state (3 atoms, 243 k-points, 131 bands, 100 eV screening cutoff): 41 s on 4 vCPUs (Intel Xeon).", "r²SCAN single point with band energies, 2 runs (3 atoms, 450 k-points): 3 s (bands at 42 k-points) and 3 s (bands at 5 k-points) on 4 vCPUs (AMD EPYC).", "r²SCAN+SOC single point with band energies (3 atoms, 243 k-points, with a search for the band edges over many further k-points): 42 s on 4 vCPUs (AMD EPYC).", "Together these used 65 vCPU-minutes."]}}